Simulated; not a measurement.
{"formula": "Mn5Ti3O16", "space_group": "Cm", "property": "band gap", "method": {"name": "HSE06, without phonons or spin–orbit coupling", "program": "dft", "known_error": "In our tests on 44 magnetic insulators of 3d metals, HSE06 missed the measured gap, mostly an edge of absorption, by 0.7 eV on average, and was usually too wide."}, "notes": ["The least direct gap is taken within one spin.", "HSE06's band edges were sought on its k-mesh, at points where the ground state's bands lie at or near their edges, and where its own levels pointed to a narrower gap. So a place that symmetry doesn't fix is usually taken from those bands, and is only rough.", "Excitations within a partly filled d shell can absorb light far below this gap.", "Coordinates of k are in the reciprocal axes of the conventional cell.", "The remaining notes are on the crystal's structure and ground state.", "r²SCAN+U can choose the wrong magnetic order, or give one to a crystal that really has none."], "structure": {"cell": {"a": 10.016, "b": 5.795, "c": 8.722, "beta": 90.96}, "sites": [["Mn", "2a", 0, 0, 0], ["Mn", "2a", 0.1599, 0, 0.2735], ["Mn", "2a", 0.4955, 0, 0.7703], ["Mn", "4b", 0.4156, 0.2481, 0.4992], ["Ti", "2a", 0.6679, 0, 0.4927], ["Ti", "4b", 0.2501, 0.2502, 0.9955], ["O", "2a", 0.1579, 0, 0.8862], ["O", "2a", 0.3028, 0, 0.1362], ["O", "2a", 0.3522, 0, 0.6263], ["O", "2a", 0.4908, 0, 0.3889], ["O", "2a", 0.6554, 0, 0.892], ["O", "2a", 0.8349, 0, 0.1049], ["O", "2a", 0.8358, 0, 0.6048], ["O", "2a", 0.9964, 0, 0.3928], ["O", "4b", 0.0649, 0.284, 0.6319], ["O", "4b", 0.0869, 0.2114, 0.1319], ["O", "4b", 0.244, 0.2436, 0.3912], ["O", "4b", 0.415, 0.2435, 0.8907]], "relaxed_in": "r²SCAN+U (U = 1.7 eV on Mn and 1.4 eV on Ti)", "starting_structure": "a calculated one from the Alexandria database"}, "values": {"band_gap_eV": 3.28, "gap_type": "indirect", "valence_top_at": "near k = (0, 0.25, 0)", "conduction_bottom_at": "zone-boundary point k = (0.5, 0.5, −0.5)", "least_direct_gap_eV": 3.34, "least_direct_gap_at": "zone-boundary point k = (0.5, 0.5, −0.5)", "sizes_of_the_largest_moments_within_atomic_spheres_μB": {"Mn": 2.68, "O": 0.11}}, "ground_state": {"method": "r²SCAN+U", "program": "dft", "energy_above_hull_meV_per_atom": 86, "band_gap_eV": 2.14, "magnetic_order": "ferrimagnetic"}, "notes_on_the_results": {"notes": ["Both edges belong to the majority spin."]}, "run_times": {"this_property": ["HSE06 single point with band energies (24 atoms, 30 k-points, bands at 7 k-points, spin-polarised): 78 s on 16 vCPUs (AMD EPYC)."]}}